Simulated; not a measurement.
{"formula": "YPb3", "space_group": "Pm-3m", "property": "orbital make-up of the electronic states", "method": {"name": "r²SCAN, with Löwdin's projections of the states", "program": "our DFT code", "known_error": "In our tests on 61 crystals, our DFT code and VASP agreed within 0.05 eV on a centre and 1 point on a share nine times in ten, but another choice of orbitals often changes a share by 10 to 60% of itself, and typically moves a centre by 0.1 eV, or by 0.3 for an early metal's d and 0.7 for a metal's p."}, "notes": ["Our DFT code projects the states on free atoms' orbitals, made orthogonal by Löwdin's method, and our own script averages over energy, so counts and shares are approximate.", "A shell's centre is the mean energy of the middle 80% of its filled states, over all its element's atoms, and its marks are the means around their 10% and 90% points. Its count includes its share of the bonds, so a formally empty shell has one too.", "Energies are from the Fermi level, and states are counted down to −17 eV. A shell may have gaps between its marks, so its centre is a mean and needn't be a level. Weight in a distant band can pull a mark far out, and the centre too.", "Densities of states are of both spins, and are converged to about 5%, except beside narrow peaks and in dips. Those at the Fermi level are averaged over about 0.1 eV, so beside a steep edge they take in its tail.", "The rest of the states lies in shells that aren't named, such as most elements' outer s, or in no orbital, as between the atoms. Most metals' empty p shells aren't projected on, so their neighbours' counts and shares take in part of that weight.", "The d shell of Y is wide enough to take in part of the neighbours' states, so its weight in the filled states and at the Fermi level can be too high.", "These states are calculated without spin–orbit coupling, which would split Pb 6p."], "caution": "The crystal's structure or ground state is in some doubt; see the notes after the results.", "values": {"filled_shells": {"Y 4d": {"electrons_per_atom": 2.0, "centre_eV": -2.44, "lower_mark_eV": -8.3, "upper_mark_eV": -0.3}, "Pb 6s": {"electrons_per_atom": 1.7, "centre_eV": -8.52, "lower_mark_eV": -10.8, "upper_mark_eV": -3.8}, "Pb 6p": {"electrons_per_atom": 2.4, "centre_eV": -2.77, "lower_mark_eV": -7.7, "upper_mark_eV": -0.7}}, "states_at_the_fermi_level_per_eV_per_atom": 0.66, "mean_states_per_eV_per_atom_in_ranges_from_the_fermi_level": {"−1.5 to 0 eV": 0.47, "−0.3 to 0 eV": 0.68, "0 to 0.3 eV": 0.47, "0 to 1.5 eV": 0.6}, "shares_at_the_fermi_level_percent": {"Pb 6p": 58, "Y 4d": 27, "Pb 6s": 11, "the rest": 5}, "states_at_the_fermi_level_per_eV_per_atom_of_its_element": {"Y 4d": 0.7, "Pb 6s": 0.095, "Pb 6p": 0.51}}, "structure": {"cell": {"a": 4.86}, "sites": [["Y", "1a", 0, 0, 0], ["Pb", "3c", 0, 0.5, 0.5]], "relaxed_in": "r²SCAN", "starting_structure": "a measured one from the Crystallography Open Database"}, "ground_state": {"method": "r²SCAN", "program": "our DFT code", "energy_above_hull_meV_per_atom": 17, "magnetic_order": "none"}, "notes_on_the_results": {"notes": ["Within 1.5 eV of the Fermi level the density of states, per eV and atom and averaged over about 0.1 eV, is highest (0.82) at +0.60 eV. Within 1.5 eV of the Fermi level it is lowest (0.15) at −0.55 eV.", "The remaining notes are on the crystal's structure and ground state.", "Learned potentials relaxed some other structures of this formula and put them higher, and DFT didn't calculate them, so one may still be lower."]}, "run_times": {"this_property": ["Our DFT code, r²SCAN single point with density of states (4 atoms, 7×7×7 k-mesh, 14×14×14 k-mesh for the density of states): 10 s on 4 vCPUs (AMD EPYC)."]}}